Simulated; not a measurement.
{"formula": "TaS3", "space_group": "P2_1/m", "property": "Seebeck coefficient against doping and temperature", "of": {"carriers": "electrons"}, "method": {"name": "Boltzmann equation at a constant relaxation time, on r²SCAN's bands with spin–orbit coupling and without rVV10", "program": "The DFT code and BoltzTraP2 26.3.1", "known_error": "In our tests on 18 doped crystals with gaps under 1 eV in r²SCAN, it missed 76 measured coefficients by 24 μV/K in the median, and nine in ten by under 100. Our checks add no k-points between the lines that a note describes, so a value can occasionally be off by several times what they show, above all where many bands cross near an edge, as in a supercell."}, "notes": ["Each mass is that of one parabolic band with as many electrons and the same conductivity or Seebeck coefficient. Those are of the electrons alone, and count the undoped crystal's own among them.", "The values without an axis are for grains of all orientations side by side. In so low a symmetry the axes are the conductivity's principal ones, which are found anew at each doping and temperature.", "While one sign of carrier conducts, the coefficient depends on how the relaxation time changes with energy, and not on its length. The second set of values has scattering in proportion to the density of states, which in doped crystals missed measurements by more, nearly always falling short, and sometimes had the wrong sign.", "The highest power factor is sought among the dopings of 10¹⁷ to 10²¹ per cm³ that give the coefficient the carriers' own sign, and leave the Fermi level within 0.5 eV of the gap.", "Doping only moves the Fermi level in the static crystal's bands, which is crude at 10²¹ per cm³. Phonon drag and polarons are left out, and whether the crystal can be so doped or so heated isn't calculated.", "The remaining notes are on the crystal's structure and ground state.", "A crystal with this formula and space group has been made, but this one began from another, predicted structure, and needn't have the same arrangement of atoms."], "caution": "Some of these results are doubtful; see the notes after them.", "values": {"net_doping_per_cm3": [1e+18, 1e+19, 1e+20, 1e+21], "seebeck_coefficient_microvolt_per_K": {"300 K": [-72, -249, -112, -13], "600 K": [-10, -46, -151, -27], "900 K": [-15, -24, -93, -41]}, "seebeck_coefficient_with_scattering_by_density_of_states_microvolt_per_K": {"300 K": [-270, -225, -70, -16], "600 K": [-162, -166, -128, -29], "900 K": [-136, -137, -134, -41]}, "seebeck_coefficient_by_axis_microvolt_per_K": {"best conducting": {"300 K": [-184, -263, -117, -18], "600 K": [-102, -128, -170, -37], "900 K": [-93, -100, -141, -55]}, "second": {"300 K": [null, -267, -112, -3], "600 K": [152, 38, -156, -4], "900 K": [121, 93, -107, -9]}, "third": {"300 K": [-47, -150, -86, -3], "600 K": [-47, 28, -33, -7], "900 K": [-26, -6, 111, -11]}}, "conductivity_over_relaxation_time_1e18_per_ohm_m_s": {"300 K": [0.15, 0.4, 3.6, 24], "600 K": [1.7, 1.7, 3.7, 23], "900 K": [4.3, 4.4, 5.3, 22]}, "conductivity_over_relaxation_time_by_axis_1e18_per_ohm_m_s": {"best conducting": {"300 K": [0.22, 0.66, 6.1, 49], "600 K": [2.4, 2.6, 6.4, 48], "900 K": [6.5, 6.7, 9.0, 47]}, "second": {"300 K": [0.14, 0.38, 3.6, 18], "600 K": [1.6, 1.6, 3.5, 17], "900 K": [4.0, 3.9, 4.5, 15]}, "third": {"300 K": [0.11, 0.17, 1.2, 5.0], "600 K": [1.1, 1.1, 1.2, 4.6], "900 K": [2.5, 2.6, 2.4, 4.2]}}, "undoped_seebeck_coefficient_microvolt_per_K": {"300 K": 11, "600 K": -6, "900 K": -14}, "undoped_seebeck_coefficient_with_scattering_by_density_of_states_microvolt_per_K": {"300 K": -253, "600 K": -161, "900 K": -136}, "undoped_seebeck_coefficient_by_axis_microvolt_per_K": {"best conducting": {"300 K": -120, "600 K": -99, "900 K": -92}, "second": {"300 K": 277, "600 K": 162, "900 K": 124}, "third": {"300 K": -123, "600 K": -53, "900 K": -28}}, "undoped_conductivity_over_relaxation_time_1e18_per_ohm_m_s": {"300 K": 0.15, "600 K": 1.7, "900 K": 4.3}, "undoped_conductivity_over_relaxation_time_by_axis_1e18_per_ohm_m_s": {"best conducting": {"300 K": 0.2, "600 K": 2.4, "900 K": 6.5}, "second": {"300 K": 0.15, "600 K": 1.6, "900 K": 4.0}, "third": {"300 K": 0.1, "600 K": 1.1, "900 K": 2.5}}, "undoped_carriers_of_each_sign_per_cm3": {"300 K": 2.2e+18, "600 K": 2.9e+19, "900 K": 8.6e+19}, "fermi_level_above_the_conduction_band_bottom_eV": {"300 K": [-0.05, -0.01, 0.08, 0.38], "600 K": [-0.03, -0.02, 0.06, 0.38], "900 K": [0.0, 0.0, 0.05, 0.38]}, "conductivity_mass_in_electron_masses": {"300 K": [0.75, 0.75, 0.77, 1.2], "600 K": [0.81, 0.81, 0.83, 1.2], "900 K": [0.89, 0.9, 0.91, 1.3]}, "seebeck_mass_in_electron_masses": {"300 K": [0.87, 0.87, 0.89, 0.44], "600 K": [0.87, 0.87, 0.86, 0.45], "900 K": [0.81, 0.81, 0.79, 0.47]}, "highest_power_factor_over_relaxation_time_1e10_W_per_m_K2_s": {"300 K": 4.6, "600 K": 10, "900 K": 11}, "doping_at_that_power_factor_per_cm3": {"300 K": 8e+19, "600 K": 2e+20, "900 K": 3e+20}, "seebeck_coefficient_at_that_power_factor_microvolt_per_K": {"300 K": -128, "600 K": -124, "900 K": -105}, "gap_of_these_bands_eV": 0.16}, "structure": {"cell": {"a": 9.404, "b": 3.386, "c": 9.869, "beta": 107.43}, "sites": [["Ta", "2e", 0.0529, 0.25, 0.3294], ["Ta", "2e", 0.37, 0.25, 0.8078], ["S", "2e", 0.1157, 0.25, 0.6028], ["S", "2e", 0.4307, 0.25, 0.0896], ["S", "2e", 0.5901, 0.25, 0.3679], ["S", "2e", 0.7387, 0.25, 0.6007], ["S", "2e", 0.7983, 0.25, 0.1297], ["S", "2e", 0.9188, 0.25, 0.8396]], "relaxed_in": "r²SCAN+rVV10", "starting_structure": "a guess, made by putting other elements into another crystal's structure, and relaxing or resizing it with learned potentials"}, "ground_state": {"method": "r²SCAN+rVV10", "program": "dft", "energy_above_hull_meV_per_atom": 8, "magnetic_order": "none"}, "notes_on_the_results": {"notes": ["The undoped crystal's own electrons and holes change the coefficient by 10 μV/K or more up to 10¹⁹ per cm³ at 300 K, up to 10²⁰ at 600 K and up to 10²⁰ at 900 K, and the second set's often at heavier doping and lower temperature too. Those values hang on the gap, and on giving electrons and holes the same relaxation time. r²SCAN usually makes a gap too narrow. HSE06 gives these bands a gap of 0.49 eV.", "The bands have a gap of 0.16 eV, against a gap of 0.15 eV without spin–orbit coupling.", "Within 0.3 eV of their bottom, the conduction bands have minima at the zone-boundary point k = (0.5, 0, 0) (one valley). Here k is in the reciprocal axes of the conventional cell. Valleys with a barrier of under 15 meV between them count as one. Where two bands cross, the interpolation can make the crossing look like a valley.", "The sums count the calculated bands' states within 1.2 eV of the band edges, with BoltzTraP2's limit on the Fermi function's argument (fd._FD_XMAX) set to 60. For the second set, our script finds the mean squared velocity at each energy in bins of 0.005 meV, on up to eight randomly shifted k-meshes.", "BoltzTraP2 interpolated the bands from 2,311 k-points that symmetry leaves distinct, and misses further points near the edges by about 1 meV. The crystal's lattice planes lie up to 9.4 Å apart, so each k-point near a band edge was put on a line of 16 across the zone, at right angles to those planes. As a check, the sums were repeated with lines of half as many, and with a Fourier series that is smoother from one line to the next, and on a coarser mesh of the interpolated bands, each time with other random shifts. That changes the given tables of Seebeck coefficients and conductivities by 5% or less, with a coefficient's size taken as at least 86 μV/K and at most 500. Any that it changes by over 5%, or doesn't give, is null, as is an axis's coefficient wherever its conductivity is. So is any mass or power factor that rests on one, or itself changes by over 10%, or whose best doping isn't settled.", "The undoped values hang on the gap, and the coefficient above all on the assumption that electrons and holes have the same relaxation time. At 300 K the two sets disagree even in its sign, so the bands alone don't settle it.", "The remaining notes are on the crystal's structure and ground state.", "The crystal lies 8 meV per atom above another structure of this formula, a measured one (COD 4514335) in space group P2_1/m too but with its atoms arranged differently.", "In r²SCAN+rVV10, a gap as narrow as this crystal's is often half the real one, or less."]}, "run_times": {"this_property": ["r²SCAN single point (16 atoms, 36 k-points): 9 s on 4 vCPUs (AMD EPYC).", "r²SCAN single point (16 atoms, 140 k-points): 8 s on 16 vCPUs (AMD EPYC).", "r²SCAN single point with band energies, 3 runs (16 atoms, 84 k-points): from 7 s (bands at 17 k-points) to 15 s (bands at 150 k-points) on 16 vCPUs (AMD EPYC), summing to 30 s.", "r²SCAN+SOC single point with band energies, 3 runs (16 atoms, 60 k-points): from 12 s (bands at 44 k-points) to 77 s (bands at 157 k-points) on 16 vCPUs, summing to 2.3 min.", "r²SCAN+SOC single point with band energies, 8 runs (16 atoms, 60 k-points): from 58 s (bands at 237 k-points) to 4.7 min (bands at 236 k-points) on 16 vCPUs (Intel Xeon), summing to 20 min.", "BoltzTraP2, band interpolation and Boltzmann transport, 4 runs (16 atoms, 10 bands): from 13 s (1,161 irreducible k-points) to 42 s (2,311 irreducible k-points) on 4 vCPUs (AMD EPYC), summing to 1.8 min.", "BoltzTraP2, band interpolation and search for valleys (16 atoms, 10 bands, 426 irreducible k-points): 4 s on 4 vCPUs (AMD EPYC).", "Together these used 6.1 vCPU-hours."]}}